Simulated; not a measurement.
{"property": "binding of a point defect to a dislocation", "host": "GaP", "host_structure": "zinc-blende", "dislocation": "perfect screw dislocation", "burgers_vector": "1/2⟨110⟩, 3.86 Å long", "line": "⟨110⟩", "form": "glide set, reconstructed with a double period, which in r²SCAN lies 0.04 eV/Å above the lowest form found", "defect": "Be in place of Ga", "series": ["Substitutes for Ga, and its vacancy, at the perfect screw dislocation (glide set) in GaP, by defect", "Be in place of Ga at the dislocations of GaP, by dislocation"], "definition": "The defect's energy in the perfect crystal less that at its best place found at the core, each over the same cell without it, so that a positive value means attraction. The defect is defined by the atoms added and removed, and may take any shape. The main value has the Fermi level at the middle of each method's own gap, and on each side the charge that HSE06 makes stable there, among those found. The cores' own bands keep their filling.", "cell": "A periodic cell of 576 atoms, 15.4 Å long along the line, has two straight dislocations of opposite sign. Each lies 19 Å from the nearest other, and the cell was strained to cancel its mean stress, except along the line. They were begun undissociated, and the cell is too small for widely split partials. One dislocation takes the defect.", "method": "Plane-wave PAW DFT in our DFT code, at 0 K, with no vibrations or spin–orbit coupling. Every run has a cutoff of 330 eV (the middle of its fade, and below the program's default for many elements) and Gaussian smearing of 0.01 eV. r²SCAN relaxed the structures, at its own lattice. The values in HSE06 and a dielectric-dependent r²SCAN hybrid (10.7% exact exchange, which is 1/ε∞ in r²SCAN) are single points on those. Each supercell's energy follows our DFT code's search for lower electronic states, magnetic ones included. The reference is a perfect supercell of 576 atoms with the same length along the line. Forces are under 0.02 eV/Å, at the k-point (¼, ¼, ¼). Charged cells have Kumagai and Oba's correction, with r²SCAN's static permittivity (a mean of 11.4), and the two cells are aligned by the potential at the atoms farthest from the cores. A charge counts only where our own test finds its carriers bound to the defect, and not spread through the cell or along a core. A carrier that only a hybrid's own relaxation would trap is missed.", "search": "At the core the learned potential PET-MAD made 63 relaxations, from unlike sites and from random leaps. At each charge of the main search another learned potential relaxed 42 starts. DFT relaxed 33 structures: the lowest of those and some sites picked for their strain or bonding, and at other charges its own lowest and some with a bond opened. The perfect crystal was searched likewise, with 3 in DFT.", "known_errors": "This kind of calculation missed its small check against measurements. In Si, r²SCAN binds neutral O 44% and neutral B 90% more strongly than measured, and neutral Au 53% more weakly, though measurements average over sites. A weaker check of sites, mostly against images of nitride alloys, passed with 9 of 10: in eight cases in GaN, AlN and diamond (four from one experiment) r²SCAN puts the solute on the observed side of the core, as its size alone would, and in GaN it picks the dislocation that gathers more Al, but not the one that gathers more Mg. Binding energies in other hosts, and the charge levels, are unchecked. In 15 repeats, a cell with 1.8 times the atoms changed r²SCAN's binding by 0.025 eV (3%) on average, and by up to 0.08 eV (20%) for a charged dopant in GaAs. In 5, a longer line changed it by 0.016 eV (1%) on average. In 29 random cases, two searches from different seeds, one twice as wide and neither with exchanges of atoms, gave main values within 0.05 eV in 25. For a vacancy and an interstitial in SiC they differed by 0.6 and 0.7 eV (19 and 66%). In 6 cases the energy at some charge differed by over 0.1 eV, so the other charges and the levels are less sure. On 67 bindings in 14 semiconductors, r²SCAN in VASP differed by 0.024 eV (2%) on average, and at most by 0.18 eV (43%), for Cu in InP. That leaves out five in which VASP ended in another spin state, and those in which it gave no value. In 58 tests of r²SCAN, PBEsol and RPBE on small cells, these settings gave forces within 0.5% of those at 600 eV with the default cores.", "charge": {"at_the_core": -1, "in_the_perfect_crystal": -1}, "binding_energy_eV": {"r²SCAN": 0.1, "HSE06": 0.1, "dielectric-dependent r²SCAN hybrid": 0.11}, "agreement": "All find attraction. They span 0.01 eV, or 10% of their mean size.", "by_charge": {"+3": {"r²SCAN at the core": "3 P at 2.11–2.13 Å, 0.0 μB, but not stable while the clean core is neutral, so the core itself may hold these carriers", "r²SCAN in the perfect crystal": "not calculated"}, "+2": {"r²SCAN at the core": "3 P at 2.11–2.13 Å, 1.0 μB, but not stable while the clean core is neutral, so the core itself may hold these carriers", "r²SCAN in the perfect crystal": "not calculated"}, "+1": {"r²SCAN at the core": "3 P at 2.11–2.12 Å, 0.0 μB", "r²SCAN in the perfect crystal": "leaves holes in a band"}, "0": {"r²SCAN at the core": "3 P at 2.11–2.12 Å, 1.0 μB", "r²SCAN in the perfect crystal": "leaves holes in a band"}, "−1": {"r²SCAN at the core": "4 P at 2.14–2.31 Å, 0.0 μB", "r²SCAN in the perfect crystal": "4 P at 2.21 Å, 0.0 μB", "binding_eV": {"r²SCAN": 0.1, "HSE06": 0.1}}}, "charge_levels": {"about": "Transitions between the charges that count, in eV above the perfect crystal's valence edge, so with no shallow, hydrogen-like ones. HSE06 has only the charges that r²SCAN makes stable in or near its gap, at the core or in the crystal. The core's are given only within the window in which the clean core stays neutral, as judged by the clean array's bands and by opening a bond to trap two carriers. Here it's narrowed by a deeper trap, which separate runs found by relaxing a guest's charged form without the guest.", "r²SCAN": {"crystal's_gap": 1.85, "in_the_perfect_crystal": "none found", "window": [0.16, 1.29], "at_the_core": {"+1/−1": 0.61}, "binding_eV_with_the_Fermi_level_at_the_window's_ends": [1.0, 0.1]}, "HSE06": {"crystal's_gap": 2.23, "in_the_perfect_crystal": "none found", "window": [0.4, 1.68], "at_the_core": {"+1/−1": 0.92}, "binding_eV_with_the_Fermi_level_at_the_window's_ends": [1.13, 0.1]}}, "by_place": {"about": "r²SCAN's binding at each unlike place that it relaxed, with the charge −1 there and in the perfect crystal.", "columns": ["x from the core's middle (Å)", "y", "the clean site's volume (% over the crystal's)", "nearest atoms", "binding (eV)"], "rows": [[2.6, 0.5, -0.3, "4 P at 2.14–2.31 Å", 0.1], [0.4, -2.7, -0.1, "4 P at 2.14–2.31 Å", 0.09], [3.7, -2.6, 0.6, "4 P at 2.22–2.23 Å", 0.05], [-1.2, 0.8, 8.1, "3 P at 2.12 Å", 0.03], [-1.2, 0.8, 8.3, "3 P at 2.12 Å", 0.02], [9.4, -8.9, 0.2, "4 P at 2.21–2.22 Å", 0.0, "between the dislocations"], [-4.3, 0.6, -3.0, "4 P at 2.16–2.28 Å", -0.07], [-1.2, 0.8, 8.3, "3 P at 2.06–2.13 Å", -0.18], [-1.2, 0.8, 8.1, "3 P at 2.06–2.12 Å", -0.19], [-1.1, 0.8, 8.1, "3 P at 2.13–2.20 Å", -0.24], [-1.1, 0.8, 8.3, "3 P at 2.13–2.19 Å", -0.24]]}, "structures_in_r²SCAN": {"about": "Of the main states. Atoms are given in Å from the guest, with z along the line, and at the core y normal to {111}. The crystal's nearest neighbours are 2.36 Å apart. A Löwdin charge depends on its basis, and suits only a comparison of the two places.", "clean_core": {"period_ang": 7.71, "in_7.71_ang_of_line": {"rings_of_3_4_5_or_7_atoms": {"5": 4, "7": 8}, "atoms_without_their_four_usual_neighbours": {"Ga bonded to 1 Ga and 3 P": 2, "P bonded to 3 Ga and 1 P": 2}}, "shortest_and_longest_bonds_ang": {"Ga–P": [2.3, 2.52], "P–P": [2.3, 2.3], "Ga–Ga": [2.62, 2.62]}, "least_and_greatest_bond_angle_deg": [91, 127]}, "at_the_core": {"ang_from_the_core's_middle": 2.7, "clean_site's_Voronoi_volume_percent_over_the_crystal's": -0.3, "clean_site's_neighbours": {"P": 4}, "electron's_potential_energy_at_the_clean_site_over_the_far_atoms'_eV": -0.06, "nearest_atoms": "4 P at 2.14–2.31 Å", "ang_off_its_site": 0.04, "host_atoms_that_moved_over_0.3_bonds": 0, "Lowdin_charge_e": 1.38, "moment_added_to_the_cell_muB": 0.0, "charge_correction_eV": 0.06, "atoms": ["Be 0.00 0.00 0.00", "P 1.15 -0.77 1.64", "P -1.98 -0.85 0.27", "P -0.19 2.20 0.51", "P 0.88 -0.78 -1.99", "P -2.13 -0.91 2.57", "Ga -0.06 -0.04 3.55", "Ga -1.32 3.11 -1.28", "Ga 1.14 -3.12 1.43", "Ga 1.97 3.11 0.35", "Ga 3.13 -0.01 -1.99", "Ga 3.31 0.00 1.84", "Ga -3.63 0.20 -1.06", "Ga -2.20 -3.08 -0.69", "Ga -0.05 -0.06 -4.05", "Ga 1.09 -3.10 -2.40", "P -0.20 2.28 -3.37", "Ga -1.35 3.12 2.51"]}, "in_the_perfect_crystal": {"nearest_atoms": "4 P at 2.21 Å", "ang_off_its_site": 0.0, "host_atoms_that_moved_over_0.3_bonds": 0, "Lowdin_charge_e": 1.38, "moment_added_to_the_cell_muB": 0.0, "charge_correction_eV": 0.06, "atoms": ["Be 0.00 0.00 0.00", "P 0.00 2.21 0.00", "P -2.09 -0.74 0.00", "P 1.04 -0.74 -1.81", "P 1.04 -0.74 1.81", "Ga -2.21 -3.08 0.00", "Ga -3.29 -0.01 -1.88", "Ga -1.08 3.11 -1.88", "Ga 1.11 -3.08 -1.91", "Ga -3.29 -0.01 1.88", "Ga -1.08 3.11 1.88", "Ga 1.11 -3.08 1.92", "Ga 2.17 3.11 0.00", "Ga 3.28 -0.01 -1.91", "Ga 3.28 -0.01 1.92", "Ga 0.02 -0.01 -3.80", "Ga 0.02 -0.01 3.80"]}}, "run_times": ["r²SCAN relaxation of the host alone in the dipole's cell, with a search for lower electronic states, in our DFT code (576 atoms): 46 s on one H200.", "a search of a defect's sites and shapes, with the learned potential PET-MAD, 2 runs (576 atoms): 135 to 139 s each on 16 vCPUs (AMD EPYC, Intel Xeon).", "r²SCAN relaxation of the defect in the dipole's cell, with a search for lower electronic states, in our DFT code, 13 runs (576 atoms): 42 to 99 s each on one H100.", "r²SCAN relaxation of the defect in the dipole's cell, with a search for lower electronic states, in our DFT code, 20 runs (576 atoms): 42 to 88 s each on one H200.", "relaxations with a learned potential, and not DFT, 8 runs (576 atoms): 5 to 19 s each on one shared H100.", "r²SCAN relaxation of the host after the guest has left, in the dipole's cell, with a search for lower electronic states, in our DFT code, 4 runs (576 atoms): 49 to 58 s each on one H100.", "r²SCAN relaxation of the host after the guest has left, in the dipole's cell, with a search for lower electronic states, in our DFT code (576 atoms): 51 s on one H200.", "HSE06 single point of the defect in the dipole's cell, with a search for lower electronic states, in our DFT code (576 atoms): 87 s on one H100.", "HSE06 single point of the host alone in the dipole's cell, with a search for lower electronic states, in our DFT code (576 atoms): 79 s on one H200.", "HSE06 single point of the defect in the dipole's cell, with a search for lower electronic states, in our DFT code, 3 runs (576 atoms): 80 to 100 s each on one H200.", "r²SCAN relaxation of carriers that the clean core traps, in the dipole's cell, with a search for lower electronic states, in our DFT code, 4 runs (576 atoms): 43 to 82 s each on one H200.", "HSE06 single point of carriers that the clean core traps, in the dipole's cell, with a search for lower electronic states, in our DFT code (576 atoms): 101 s on one H100.", "HSE06 single point of carriers that the clean core traps, in the dipole's cell, with a search for lower electronic states, in our DFT code, 2 runs (576 atoms): 78 to 92 s each on one H200.", "dielectric-dependent r²SCAN hybrid single point of the defect in the dipole's cell, with a search for lower electronic states, in our DFT code (576 atoms): 116 s on one H200.", "dielectric-dependent r²SCAN hybrid single point of the host alone in the dipole's cell, with a search for lower electronic states, in our DFT code (576 atoms): 114 s on one H200.", "r²SCAN relaxation of the host alone in the perfect supercell, with a search for lower electronic states, in our DFT code (576 atoms): 35 s on one H200.", "r²SCAN relaxation of the defect in the perfect supercell, with a search for lower electronic states, in our DFT code, 2 runs (576 atoms): 37 to 80 s each on one H200.", "r²SCAN relaxation of the defect in the perfect supercell, with a search for lower electronic states, in our DFT code (576 atoms): 52 s on one H100.", "HSE06 single point of the defect in the perfect supercell, with a search for lower electronic states, in our DFT code (576 atoms): 88 s on one H200.", "HSE06 single point of the host alone in the perfect supercell, with a search for lower electronic states, in our DFT code (576 atoms): 79 s on one H200.", "dielectric-dependent r²SCAN hybrid single point of the defect in the perfect supercell, with a search for lower electronic states, in our DFT code (576 atoms): 120 s on one H200.", "dielectric-dependent r²SCAN hybrid single point of the host alone in the perfect supercell, with a search for lower electronic states, in our DFT code (576 atoms): 112 s on one H200."]}